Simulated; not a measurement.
{"formula": "TlCaTeBr", "space_group": "R3m", "property": "band gap", "method": {"name": "HSE06, without phonons or spin–orbit coupling, but for the values that name the coupling", "program": "dft", "known_error": "In our tests on ten halides of Tl or Pb, HSE06 without spin–orbit coupling missed the measured gap by 0.3 eV on average, either way."}, "notes": ["The change that spin–orbit coupling makes to the gap is from HSE06 made self-consistent with it.", "In our tests on five halides of Tl or Pb, HSE06's gap with the coupling was 0.4 to 1.0 eV narrower than the measured one.", "Coordinates of k are in the reciprocal axes of the conventional cell."], "values": {"band_gap_eV": 2.8, "gap_type": "indirect", "valence_top_at": "zone-boundary point k = (0, 0, 1.5)", "conduction_bottom_at": "zone-boundary point k = (0.5, 0, 0.5)", "least_direct_gap_eV": 2.99, "least_direct_gap_at": "zone-boundary point k = (0, 0, 1.5)", "band_gap_with_spin_orbit_eV": 2.35, "least_direct_gap_with_spin_orbit_eV": 2.69}, "structure": {"cell": {"a": 4.41, "c": 24.465}, "sites": [["Tl", "3a", 0, 0, 0], ["Ca", "3a", 0, 0, 0.1792], ["Te", "3a", 0, 0, 0.5858], ["Br", "3a", 0, 0, 0.7817]], "relaxed_in": "r²SCAN+rVV10", "starting_structure": "a calculated one from the Alexandria database"}, "ground_state": {"method": "r²SCAN+rVV10", "program": "dft", "energy_above_hull_meV_per_atom": 35, "band_gap_eV": 2.47, "band_gap_with_spin_orbit_eV": 2.0, "magnetic_order": "none"}, "run_times": {"this_property": ["HSE06 single point with band energies, 2 runs (4 atoms): 8 s (32 k-points, bands at 2 k-points) and 16 s (75 k-points, bands at 4 k-points) on 16 vCPUs (Intel Xeon).", "HSE06+SOC single point with band energies (4 atoms, 32 k-points, bands at 2 k-points): 83 s on 16 vCPUs (Intel Xeon).", "Together these used 29 vCPU-minutes."]}}